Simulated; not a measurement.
{"formula": "Sr4V3O10", "space_group": "Immm", "property": "orbital make-up of the electronic states", "method": {"name": "r²SCAN+U (U = 1 eV on V), with Löwdin's projections of the states", "program": "our DFT code", "known_error": "In our tests on eleven compounds of Cr to Ni, VASP's U, which acts on other orbitals than our DFT code's, gave the d states 1 to 9 points more of the valence edge, in one made the lowest empty state another band's, and moved the d states' centre up by up to 0.4 eV and the anion's p down by up to 0.6 in the five where those were compared, while another choice of orbitals often changes a share by 10 to 60% of itself."}, "notes": ["Our DFT code projects the states on free atoms' orbitals, made orthogonal by Löwdin's method, and our own script averages over energy, so counts and shares are approximate.", "A shell's centre is the mean energy of the middle 80% of its filled states, over all its element's atoms, and its marks are the means around their 10% and 90% points. Its count includes its share of the bonds, so a formally empty shell has one too.", "What a shell has below the lowest energy that is counted, as in the 2s bands of N, O and F, is left out, so its count can be short.", "Energies are from the Fermi level, and states are counted down to −12 eV. A shell may have gaps between its marks, so its centre is a mean and needn't be a level. Weight in a distant band can pull a mark far out, and the centre too.", "The U lowers the filled states of the shell that it acts on and raises the empty ones, so these figures depend on its size.", "Densities of states are of both spins, and are converged to about 5%, except beside narrow peaks and in dips. Those at the Fermi level are averaged over about 0.1 eV, so beside a steep edge they take in its tail.", "The rest of the states lies in shells that aren't named, such as most elements' outer s, or in no orbital, as between the atoms. Most metals' empty p shells aren't projected on, so their neighbours' counts and shares take in part of that weight.", "The empty d shell of Sr is projected on for the shares, and not for the counts.", "The d shell of Sr is wide enough to take in part of the neighbours' states, so its weight at the Fermi level can be too high.", "The remaining notes are on the crystal's structure and ground state.", "r²SCAN+U can choose the wrong magnetic order, or give one to a crystal that really has none.", "A U can give moments to a compound with one d electron that really has none, as it does the metal SrVO₃, and VO₂, whose ions really pair.", "With a U, an order of the d orbitals can distort a crystal far more than it really does."], "caution": "The crystal's structure or ground state is in some doubt; see the notes after the results.", "structure": {"cell": {"a": 3.845, "b": 3.898, "c": 27.655}, "sites": [["Sr", "4i", 0, 0, 0.2988], ["Sr", "4i", 0, 0, 0.4306], ["V", "2a", 0, 0, 0], ["V", "4i", 0, 0, 0.1389], ["O", "2b", 0, 0.5, 0.5], ["O", "2d", 0.5, 0, 0.5], ["O", "4i", 0, 0, 0.0718], ["O", "4i", 0, 0, 0.2078], ["O", "4j", 0.5, 0, 0.1389], ["O", "4j", 0.5, 0, 0.3609]], "relaxed_in": "r²SCAN+U (U = 1 eV on V)", "starting_structure": "a calculated one from the Materials Project"}, "values": {"filled_shells": {"V 3d": {"electrons_per_atom": 3.0, "centre_eV": -4.26, "lower_mark_eV": -6.2, "upper_mark_eV": -0.5}, "O 2p": {"electrons_per_atom": 5.1, "centre_eV": -4.09, "lower_mark_eV": -6.0, "upper_mark_eV": -2.4}}, "states_at_the_fermi_level_per_eV_per_atom": 0.13, "mean_states_per_eV_per_atom_in_ranges_from_the_fermi_level": {"−1.5 to 0 eV": 0.12, "−0.3 to 0 eV": 0.099, "0 to 0.3 eV": 0.15, "0 to 1.5 eV": 0.3}, "shares_at_the_fermi_level_percent": {"V 3d": 69, "O 2p": 26, "Sr 4d": 3, "the rest": 2}, "states_at_the_fermi_level_per_eV_per_atom_of_its_element": {"Sr 4d": 0.015, "V 3d": 0.53, "O 2p": 0.059}}, "ground_state": {"method": "r²SCAN+U", "program": "our DFT code", "energy_above_hull_meV_per_atom": 10, "magnetic_order": "antiferromagnetic"}, "notes_on_the_results": {"notes": ["Within 1.5 eV of the Fermi level the density of states, per eV and atom and averaged over about 0.1 eV, is highest (0.62) at +0.75 eV. It stays above half of that from +0.53 to +0.93 eV. Unaveraged, it is under 0.002, as in a gap or a very light band, from about −1.80 to −1.25 eV.", "The remaining notes are on the crystal's structure and ground state.", "The crystal's structure is within 0.1 Å of space group I4/mmm.", "The crystal's relaxation began in space group I4/mmm with 17 atoms in the primitive cell, and didn't keep that symmetry.", "The electrons with a U may settle in several states, and this is the lowest that a search found in this cell.", "The crystal comes out as a metal with its U, which suits insulators: a U favours moments, and an order of charges or orbitals that would open a gap can be missed."]}, "run_times": {"this_property": ["Our DFT code, r²SCAN+U single point with density of states, 2 runs (34 atoms, 405 k-points, 2,601-point k-mesh for the density of states, spin-polarised): 13 to 14 min each on 16 vCPUs.", "Of these, the runs added for the analysis of the shells used 3.4 vCPU-hours.", "Of these, the runs added for the analysis of the Fermi level used 3.7 vCPU-hours."]}}